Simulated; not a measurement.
{"formula": "CsCdRuCl6", "space_group": "C2", "property": "magnetic ground state among collinear orders", "method": {"name": "r²SCAN+rVV10", "program": "dft", "known_error": "On insulators without a U in our tests, it told rightly whether a magnet has a net moment or is an antiferromagnet in 124 of 135, missed measured ordered moments by 0.4 μB on average, and gave an order to 9 of 22 that really have none. Its competing phases and elements may have used any of our builds. Put on one zero, their energies agreed within 0.13 meV per atom in nine of ten, but about one magnetic run in fifty ended in another state."}, "notes": ["The moments are spins alone, and a site's is that within a sphere whose radius is about 0.4 of its atom's shortest bond. That holds only a third to three quarters of a 4d or 5d ion's spin.", "Without a U, the gap in r²SCAN+rVV10 of a compound with moments on an open d shell can be several times too narrow."], "caution": "Some of these results are doubtful; see the notes after them.", "values": {"magnetic_order": "ferromagnetic", "kind_of_order_is_decided_in_this_method": false, "net_moment_μB_per_formula_unit": 1.0, "magnetisation_T": 0.042, "site_moments_μB": {"Ru": 0.73}, "list_of_orders_from_another_structure_or_filling": [{"order": "spins opposed in 2/3 of the Ru–Ru pairs at 6.49 Å and half at 7.70 Å", "energy_meV_per_magnetic_atom": -147}, {"order": "spins opposed in 2/3 of the Ru–Ru pairs at 6.49 Å and all at 7.70 Å", "energy_meV_per_magnetic_atom": -137}, {"order": "spins opposed in 2/3 of the Ru–Ru pairs at 6.49 Å and none at 7.70 Å", "energy_meV_per_magnetic_atom": -137}, {"order": "parallel spins", "energy_meV_per_magnetic_atom": 0}]}, "structure": {"cell": {"a": 16.599, "b": 11.147, "c": 6.551, "beta": 112.66}, "sites": [["Cs", "2a", 0, 0, 0], ["Cs", "2b", 0, 0.4758, 0.5], ["Cd", "4c", 0.2482, 0.8196, 0.7259], ["Ru", "4c", 0.2476, 0.1554, 0.767], ["Cl", "4c", 0.1528, 0.2876, 0.8524], ["Cl", "4c", 0.1555, 0.1679, 0.3881], ["Cl", "4c", 0.1596, 0.5108, 0.2933], ["Cl", "4c", 0.16, 0.6609, 0.8509], ["Cl", "4c", 0.1611, 0.9953, 0.8062], ["Cl", "4c", 0.1664, 0.8098, 0.2968]], "relaxed_in": "r²SCAN+rVV10", "starting_structure": "a calculated one from the Alexandria database"}, "ground_state": {"method": "r²SCAN+rVV10", "program": "dft", "energy_above_hull_meV_per_atom": 56}, "notes_on_the_results": {"notes": ["Opposed spins lay about as low or lower in the rougher runs, and that order may not have been relaxed in the structure by which parallel spins then gained, so the kind of order isn't decided.", "By their coarse meshes of k-points, the list's energies can be several meV off.", "The crystal's relaxation began in space group P312 with 9 atoms in the primitive cell, and didn't keep that symmetry.", "This is the lowest state found from eight collinear starts. The list's distances and energies, per Ru, are from rougher runs with fewer k-points, on the structure to which parallel spins first relaxed. With the two compared states relaxed and with the full k-points, the best other state lies 1.1 meV per Ru higher. The list leaves out further states, from +1.8 up. In the list, the state at 0 is a metal.", "Parallel spins gain 163 meV per Ru on leaving the crystal's symmetry, under which the electrons share a degenerate level's orbitals equally. That comes from filling some of those orbitals rather than others, together with the distortion, and mostly from the filling if the atoms hardly move.", "The list is from before parallel spins gained 163 meV per Ru, so its differences hold much of that gain, and aren't couplings of the spins.", "The ground state leaves out spin–orbit coupling, which is strong on Ru, and can change or remove the moments, and with them the order and any gap."]}}